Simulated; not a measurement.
{"reaction": "AlH3(py) → AlH3 + pyridine", "what": "Loss of py from trihydrido(pyridine)aluminium as a neutral molecule, in the gas", "ligands": {"py": "pyridine"}, "about": "Each species is calculated as one uncharged molecule in vacuum, in its lowest form found, whatever its form in a real solid, liquid or vapour. Molecules are chosen to fill series, and some have never been made.", "series": ["Loss of py from MH3(py) as a neutral molecule, in the gas", "Loss of L from AlH3L as a neutral molecule, in the gas", "Loss of py from Al(py)Z3 as a neutral molecule, in the gas"], "method": {"program": "The DFT code, in Gaussian basis sets, with all electrons and scalar relativity (X2C).", "structures": "Shapes, conformers and spins were searched with the learned potential OrbMol-v2. The lowest few of each spin were then relaxed in PBE0-D3(BJ), which also gave the harmonic vibrations. That used x2c-TZVPPall on C and H, and the energies' basis on other atoms.", "energies": "Single points on those structures, each with a search for lower electronic states, in x2c-TZVPPall (quadruple zeta from K on) with added diffuse functions, and with no counterpoise correction. Open shells are unrestricted, and so is a singlet where that lowers it. Each species has the spin that is lowest in ωB97M-V, which is the main method. ωB97M(2) is a double hybrid.", "CCSD(T)": "On restricted Hartree–Fock orbitals, in x2c-TZVPPall, plus MP2's change on going to x2c-QZVPPall with added diffuse functions. Hf to Hg instead have cc-pwCVTZ-PP and cc-pwCVQZ-PP, with core potentials. The valence is correlated, with any shells just under it, and the rest is frozen. It isn't extrapolated to a complete basis.", "thermal_terms": "An ideal gas at 1 bar, of rigid rotors with PBE0-D3(BJ)'s unscaled harmonic vibrations. The entropy of modes under about 100 cm⁻¹ is damped by Grimme's formula. Only one conformer counts, so entropies and free energies of floppy molecules are rough. All the methods share these terms, and the spin–orbit shift.", "charges_and_bond_orders": "Intrinsic charges and spin populations come from the DFT code's own form of intrinsic atomic orbitals, and bond orders are Wiberg–Mayer indices in similar orbitals.", "spin_orbit_coupling": "Only degenerate radicals' first-order lowering is counted, from their PBE0 orbitals, or for a free atom from the DFT code's built-in PBE atom."}, "check_against_measurements": "On 25 measured binding enthalpies of neutral ligands (mostly CO on transition metals, and amines and ethers on group 13), ωB97M-V is off by a mean of 13 kJ/mol (12%), and misses the marks that were set beforehand. Its changes between like molecules are 52% off, and 23 of the 27 clear ones have the right sign. The other methods' mean errors are PBE0-D3(BJ) 14% (a miss), r²SCAN-D4 17% (a miss), ωB97M(2) 27% (a miss), CCSD(T) 9.9% on 18. CCSD(T)'s leaves out 2 cases with a free Cu atom or opposed spins, withheld by a rule made after this check showed that such values can be far off.", "check_of_the_search": "Of 139 random reactions that were searched again, with 2.5 times the effort and other random starts, 0 of 263 species and 2 of 32 saddles came out over 4 kJ/mol lower. The largest fall in a barrier was 41 kJ/mol (13%). The reaction enthalpies moved by a mean of 0.1 kJ/mol (0.04%). That leaves out 1 whose repeat hadn't ended.", "products_less_reactants": {"enthalpy_at_298_K_kJ_per_mol": {"ωB97M-V": 124.2, "PBE0-D3(BJ)": 128.9, "r²SCAN-D4": 131.8, "ωB97M(2)": 124.9, "CCSD(T)": 125.2}, "agreement": "The 5 values agree on its sign. They span 8 kJ/mol, or 6% of ωB97M-V's.", "its_parts_kJ_per_mol": {"ωB97M-V electronic energy": 132.7, "spin–orbit shift": 0.0, "PBE0-D3(BJ) zero-point energy": -10.5, "heating to 298 K": 2.0}, "PBE0-D3(BJ)_entropy_at_298_K_J_per_mol_K": 136, "ωB97M-V_Gibbs_energy_at_1_bar_kJ_per_mol": {"298 K": 84, "500 K": 55, "700 K": 27}, "D3(BJ)_dispersion's_part_of_PBE0's_value_kJ_per_mol": 8.9}, "the_broken_bond_in_PBE0-D3(BJ)": {"ligand": "py", "distances_Å": {"Al–N": 2.032}, "bond_order": 0.44, "relaxed_force_constant_N_per_m": 124, "ligand's_intrinsic_charge_e": 0.26, "ligand's_Bader_charge_e": 0.01, "electronic_energy_to_part_the_unrelaxed_fragments_kJ_per_mol": 158, "their_relaxation_afterwards_kJ_per_mol": {"the rest": -19, "the ligand": -2}}, "ceilings_on_the_rate": {"method": "A rough ceiling, as no path was searched: the equilibrium constant, times the rate at which the two products would rejoin if every collision of hard spheres 5 Å across did so, and at most kT/h. A barrier to rejoining, a change of spin or the need to line up makes the real rate lower, perhaps by powers of ten. It's the forward rate alone, in the high-pressure limit, so a small molecule at a reactor's pressure can be far slower, and a surface far faster. The rates aren't checked against measurements, and an error of 10 kJ/mol changes one 8-fold at 300 °C. The methods share their entropies, whose error can be tenfold too, and isn't in the spread.", "200 °C": {"log10_of_the_rate_per_s": {"ωB97M-V": 3.4, "PBE0-D3(BJ)": 2.9, "r²SCAN-D4": 2.6, "ωB97M(2)": 3.3, "CCSD(T)": 3.3}, "spread_across_methods_in_powers_of_ten": 0.8, "in_ωB97M-V": {"set_by": "the products' parting", "ΔH_kJ_per_mol": 123, "log10_of_the_prefactor_of_exp(−ΔH/RT)_per_s": 16.9}}, "300 °C": {"log10_of_the_rate_per_s": {"ωB97M-V": 5.8, "PBE0-D3(BJ)": 5.4, "r²SCAN-D4": 5.1, "ωB97M(2)": 5.7, "CCSD(T)": 5.7}, "spread_across_methods_in_powers_of_ten": 0.7, "in_ωB97M-V": {"set_by": "the products' parting", "ΔH_kJ_per_mol": 121, "log10_of_the_prefactor_of_exp(−ΔH/RT)_per_s": 16.8}}, "400 °C": {"log10_of_the_rate_per_s": {"ωB97M-V": 7.4, "PBE0-D3(BJ)": 7.1, "r²SCAN-D4": 6.9, "ωB97M(2)": 7.4, "CCSD(T)": 7.4}, "spread_across_methods_in_powers_of_ten": 0.6, "in_ωB97M-V": {"set_by": "the products' parting", "ΔH_kJ_per_mol": 120, "log10_of_the_prefactor_of_exp(−ΔH/RT)_per_s": 16.7}}}, "species": [{"species": "AlH3(py)", "name": "trihydrido(pyridine)aluminium", "formula": "C5H8AlN", "spin": "singlet", "starts_relaxed": {"by the learned potential": 32, "by DFT, until clearly higher": 1}, "in_PBE0-D3(BJ)": {"bonds_to_the_centre": [{"ligand": "H", "count": 3, "distances_Å": {"Al–H": 1.602}, "bond_order": 0.91, "relaxed_force_constant_N_per_m": 193, "ligand's_intrinsic_charge_e": -0.26}, {"ligand": "py", "count": 1, "distances_Å": {"Al–N": 2.032}, "bond_order": 0.44, "relaxed_force_constant_N_per_m": 124, "ligand's_intrinsic_charge_e": 0.26}], "angles_degrees": {"H–Al–H": [116, 117, 119], "H–Al–N": [99, 100, 101]}, "centre's_charge_e": {"intrinsic": 0.52, "Bader": 2.28}, "dipole_moment_D": 7.24, "highest_filled_level_eV": -7.08, "orbital_gap_eV": 4.93, "zero_point_energy_kJ_per_mol": 292.8, "entropy_at_298_K_J_per_mol_K": 353, "strongest_harmonic_infrared_bands_[cm⁻¹,km/mol]": [[760, 834], [766, 150], [1496, 48], [1828, 623], [1850, 76]], "atoms_Å": "Al 0.000 0.000 0.000; H -0.053 -1.562 -0.353; H -1.405 0.773 0.038; H 1.299 0.791 -0.508; C -0.593 0.061 2.885; C -0.364 -0.006 4.245; C 0.933 -0.193 4.693; C 1.956 -0.308 3.765; C 1.644 -0.229 2.422; N 0.393 -0.050 1.993; H -1.582 0.216 2.471; H -1.190 0.091 4.935; H 1.146 -0.246 5.754; H 2.983 -0.451 4.071; H 2.401 -0.300 1.650"}}, {"species": "AlH3", "name": "aluminium trihydride", "formula": "H3Al", "spin": "singlet", "starts_relaxed": {"by the learned potential": 16, "by DFT, until clearly higher": 3}, "in_PBE0-D3(BJ)": {"bonds_to_the_centre": [{"ligand": "H", "count": 3, "distances_Å": {"Al–H": 1.584}, "bond_order": 0.93, "relaxed_force_constant_N_per_m": 212, "ligand's_intrinsic_charge_e": -0.23}], "angles_degrees": {"H–Al–H": [120]}, "centre's_charge_e": {"intrinsic": 0.7, "Bader": 2.22}, "dipole_moment_D": 0.0, "highest_filled_level_eV": -8.57, "orbital_gap_eV": 6.8, "zero_point_energy_kJ_per_mol": 48.1, "entropy_at_298_K_J_per_mol_K": 208, "strongest_harmonic_infrared_bands_[cm⁻¹,km/mol]": [[702, 324], [785, 414], [1927, 516]], "atoms_Å": "Al 0.000 0.000 0.000; H 0.311 0.949 -1.230; H 1.128 -0.303 1.071; H -1.438 -0.645 0.160"}}, {"species": "pyridine", "name": "pyridine", "formula": "C5H5N", "smiles": "c1ccncc1", "spin": "singlet"}], "run_times": ["search over shapes, conformers and spins, with the learned potential OrbMol-v2, 3 runs (4 to 15 atoms): 11 to 41 s each on 4 vCPUs (AMD EPYC, Intel Xeon).", "PBE0-D3(BJ) relaxations and vibrations, in the DFT code (15 atoms): 65 s on 8 vCPUs (AMD EPYC).", "single points in four functionals, with PBE0's charges and bond orders, in the DFT code (15 atoms): 63 s on 8 vCPUs (AMD EPYC).", "PBE0-D3(BJ) relaxations and vibrations, in the DFT code, 2 runs (4 to 11 atoms): 22 to 23 s each on 4 vCPUs (AMD EPYC).", "single points in four functionals, with PBE0's charges and bond orders, in the DFT code, 2 runs (4 to 11 atoms): 12 to 44 s each on 4 vCPUs (AMD EPYC).", "CCSD(T) in a triple-zeta basis, and MP2 in a quadruple-zeta one, in the DFT code, 2 runs (11 to 15 atoms): 17 to 52 s each on 16 vCPUs (AMD EPYC).", "CCSD(T) in a triple-zeta basis, and MP2 in a quadruple-zeta one, in the DFT code (4 atoms): 5 s on 4 vCPUs (AMD EPYC).", "PBE0-D3(BJ) single points of the two unrelaxed fragments, in the DFT code (4 atoms): 9 s on 4 vCPUs (AMD EPYC)."]}